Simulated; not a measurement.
{"formula": "YPt8", "space_group": "I4/mmm", "property": "electric field gradients and quadrupole couplings", "method": {"name": "r²SCAN", "program": "dft", "known_error": "These runs use's own PAW data, which differ from the ground state's."}, "notes": ["The gradients are for atoms at rest. Vzz is the tensor's principal value of largest size. A site's number counts its element's sites in the structure's order.", "Spin–orbit coupling is left out, which can move the gradients at and beside Pt. In our tests it moved some heavy elements' by next to nothing, and Bi's in Bi₂Se₃ by over half."], "caution": "Some of these results are doubtful; see the notes after them.", "values": {"sites": {"Y": {"Vzz_1e21_V_per_m2": -0.49, "asymmetry": 0.0}, "Pt1": {"Vzz_1e21_V_per_m2": 1.83, "asymmetry": 0.34, "Vzz_axis": "at right angles to c"}, "Pt2": {"Vzz_1e21_V_per_m2": -1.27, "asymmetry": 0.13, "Vzz_axis": "at right angles to c (towards a neighbouring Pt)"}}}, "structure": {"cell": {"a": 8.519, "c": 4.003}, "sites": [["Y", "2a", 0, 0, 0], ["Pt", "8h", 0.331, 0.331, 0], ["Pt", "8i", 0.3348, 0, 0]], "relaxed_in": "r²SCAN", "starting_structure": "a calculated one from the Alexandria database"}, "ground_state": {"method": "r²SCAN", "program": "dft", "energy_above_hull_meV_per_atom": 50, "magnetic_order": "none"}, "notes_on_the_results": {"notes": ["By Löwdin's projections in the DFT code, Pt1's d orbitals hold 8.99 electrons, and dxy + dx²−y² − (dxz + dyz)/2 − dz² is −0.04, with z along the axis of Vzz; Pt2's d orbitals hold 8.97 electrons, and dxy + dx²−y² − (dxz + dyz)/2 − dz² is +0.03, with z along the axis of Vzz. These counts move charge from anions to cations, so they compare only between sites with like neighbours, and to about 0.03 electron. A positive imbalance makes Vzz more positive, but uneven p orbitals, which aren't counted, often outweigh it.", "The gradient at Pt1 and Pt2 is what is left of large parts that cancel.", "At Y, a coarser mesh of k-points may change the gradient by up to a quarter, or by 0.04 × 10²¹ V/m² where it is small.", "We haven't compared a gradient at Pt1 and Pt2 with measurement, so the known error doesn't cover it."]}, "run_times": {"this_property": ["r²SCAN single point with electric field gradients (9 atoms, 2,880 k-points): 98 s on 4 vCPUs (Intel Xeon).", "r²SCAN single point with electric field gradients on a coarser k-mesh as a check (9 atoms, 1,296 k-points): 71 s on 4 vCPUs (Intel Xeon).", "r²SCAN single point (9 atoms, 648 k-points): 13 s on 4 vCPUs (AMD EPYC).", "Together these used 12 vCPU-minutes."]}}